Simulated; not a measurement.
{"material": "A free film of polar orthorhombic (Pca2₁) Hf0.5Zr0.5O2 with (011) faces, 8 layers of cations thick, at its crystal's own lattice, with 3 × (O replaced by 2 F) on each face of the cell", "series": ["A free film of polar orthorhombic (Pca2₁) Hf0.5Zr0.5O2 with (011) faces, 8 layers of cations thick, at its crystal's own lattice, with both faces ended alike. What changes is the ending.", "A free film of a compound in the phase polar orthorhombic (Pca2₁) with (011) faces, 8 layers of cations thick, at its crystal's own lattice, with 3 × (O replaced by 2 F) on each face of the cell. What changes is the compound.", "A free film of Hf0.5Zr0.5O2 with faces that come from the fluorite cube's {110}, 8 layers of cations thick, at its crystal's own lattice, with 3 × (O replaced by 2 F) on each face of the cell. What changes is the phase and its face.", "A free film of polar orthorhombic (Pca2₁) Hf0.5Zr0.5O2 with (011) faces, 8 layers of cations thick, at its crystal's own lattice, with n × (O replaced by 2 F) on each face of the cell. What changes is the number n."], "method": "Plane-wave PAW DFT in VASP 6.6.1, with static nuclei and a 600 eV cutoff, on a neutral periodic film of Zr8Hf8O26F12 with 14 Å of vacuum and a dipole correction. It was cut from the crystal's r²SCAN+rVV10 structure (indexed on a cell of 5.248, 5.039 and 5.061 Å at 90.0°, 90.2° and 90.0°), with a face of 5.248 × 7.142 Å at 89.9°. Hf and Zr fill alternate planes, which cross the film. Energies are on a 2×1 k-mesh that is shifted off Γ. Levels are on a 2×2 one with Γ, which can miss a band's edge, and so are HSE06's energies, as differences from r²SCAN+rVV10's. One-shot HSE06 is HSE06's energy and levels on r²SCAN+rVV10's orbitals, without self-consistency. There is no vibrational energy, substrate or electrode. The learned potential PET-MAD, with an electrostatic term of ours, relaxed 2491 arrangements of a face on 4 cuts of the crystal, with the inside held, and then 84 whole films. It also relaxed 8 starts made from the forms that like films take at another thickness or strain, in a smaller cell or in a like compound, or from its own with Hf and Zr exchanged. With steps from PET-MAD, r²SCAN+rVV10 relaxed 13 structures, and this is the lowest that keeps the phase. The others ended +0.03, +0.11, -0.27, +0.32, +0.40, +0.40, +0.42, +0.43, +0.57, +0.86, +0.92 and +0.97 eV from it. No larger cell was searched, and no other phase unless this film or a like one fell into it. Every atom was free, with no symmetry. The other functionals' values are single points on that structure and on its crystal's. By our own marks, a film keeps its phase if at most a twentieth of its middle layers' bonds break, as few are new, and as vectors they lie within 0.35 Å of the crystal's on average. A bond that moves by over 1.2 Å counts as broken.", "known_errors": ["We have no measured energy for this sort of ending.", "The crystals' ionisation energies in HSE06, one-shot or self-consistent, against 9 from photoemission on oxides and GaN: 7% off on average (our mark is 10%), and 3 are too large in size; the changes between them are 71% off (mark 50%), and 24 of 27 go the right way. This missed our marks.", "A search with twice the effort, from another seed, found a lower form, by over 0.02 J/m², in 3 of 34 films with an ending or moved ions that keep their phase. The largest gain was 0.09 J/m², or 8% of their mean surface energy.", "The records give the forms so found, but a film with no such start may have missed as much.", "In PBEsol, Quantum ESPRESSO's energies for each area differ from VASP's by 1.1% on average, in 82 of our bare films.", "On average over the 306 of our bare Hf0.5Zr0.5O2 films that had both, one-shot HSE06 differs from self-consistent HSE06 by 0.2% in the energy for each area, +0.05 eV (+0.6%) in the ionisation energy and +0.13 eV (+2.4%) in the gap."], "doubts": ["Some of these results are doubtful; see the notes after them."], "thickness_at_the_crystal's_density_nm": 1.43, "r²SCAN+rVV10_phase": "Of the 73 bonds that its middle has as cut, it has broken 1, and it has made 0 new. As vectors they lie 0.25 Å from the crystal's. The coordination there is 6.4. So it keeps its phase. It is only metastable, as another film that was found lies 0.27 eV a cell (17 meV per cation) lower in r²SCAN+rVV10, at the same lattice. Of the 73 bonds that that one's middle has as cut, it has broken 4, and it has made 7 new. As vectors they lie 0.58 Å from the crystal's. The coordination there is 6.5. So it has left its phase, as it was cut. Of the compound's crystals that we calculated, each turned and strained to fit, the nearest to its middle is tetragonal (P4₂/nmc), with the atoms a root-mean-square 0.19 Å off, and the next is polar orthorhombic (Pca2₁), at 0.34 Å. That is no close fit.", "energies": {"about": "The film's energy over that of its crystal and the gases, for the area of its two faces, so it's their mean. The cell takes up 12 HF and gives off 6 H2O, as free molecules at 0 K.", "excess_energy_J_per_m2": {"r²SCAN+rVV10": -0.778, "r²SCAN": -0.97, "PBEsol": -0.764, "LDA": -0.845, "one-shot HSE06": -0.881}, "the_compound's_usual_phase": "monoclinic (P2₁/c)", "the_film's_energy_over_that_phase's_crystal_and_the_gases_meV_per_cation": {"r²SCAN+rVV10": -188.8, "r²SCAN": -229.0, "PBEsol": -168.3, "LDA": -203.7, "one-shot HSE06": -191.5}, "its_own_crystal's_part_of_that_meV_per_cation": {"r²SCAN+rVV10": 38.7, "r²SCAN": 54.6, "PBEsol": 55.2, "LDA": 43.3, "one-shot HSE06": 66.1}, "coverage": "8.00 × (O replaced by 2 F) per nm²", "energy_of_the_change_from_the_bare_film_eV": {"for": "each (O replaced by 2 F)", "r²SCAN+rVV10": -2.193, "r²SCAN": -2.142, "PBEsol": -1.884, "LDA": -2.123, "one-shot HSE06": -1.962, "methods_agree_on_the_sign": "yes"}}, "r²SCAN+rVV10_stress": {"about": "The film's stress beyond its crystal's, as the mean of its two faces. It's positive where a face would shrink, and x is along the cell's first axis.", "excess_stress_N_per_m": {"xx": -0.38, "yy": -1.2, "xy": 0.51}}, "r²SCAN+rVV10_polarisation": {"the_crystal's_bound_charge_by_formal_charges": "0.91 e on each face of the cell (39 μC/cm²), positive on the bottom", "cations'_mean_shift_against_the_anions_along_x_y_and_the_normal_A": {"in_the_crystal": [0.016, 0.204, -0.203], "in_the_film's_middle": [0.015, 0.163, -0.042]}, "about_that_shift": "The film's is the crystal's, plus the mean change in each middle cation's offset from the centre of the 8 anions that are its nearest in the unstrained crystal.", "that_shift_in_the_middle_along_the_crystal's_as_percent_of_it": 51}, "levels_eV": {"the_top's_vacuum_over_the_bottom's": {"r²SCAN+rVV10": 0.5, "r²SCAN": 0.5, "PBEsol": 0.44, "LDA": 0.44}, "about_the_edges": "Against the vacuum beside each face. The film's own edges are its last filled and first empty levels, wherever in the film they lie. The crystal's edges are those of the bulk, placed by the mean potential at the middle layers' cations, so they leave out surface states and confinement.", "the_film's_own_edges": {"r²SCAN+rVV10": {"top": {"ionisation_energy": 9.01, "electron_affinity": 4.8}, "bottom": {"ionisation_energy": 8.51, "electron_affinity": 4.31}, "gap": 4.21}, "one-shot HSE06": {"top": {"ionisation_energy": 9.78, "electron_affinity": 4.29}, "bottom": {"ionisation_energy": 9.28, "electron_affinity": 3.79}, "gap": 5.48}}, "the_crystal's_edges": {"r²SCAN+rVV10": {"top": {"ionisation_energy": 9.1, "electron_affinity": 4.53}, "bottom": {"ionisation_energy": 8.6, "electron_affinity": 4.03}, "gap": 4.58}, "one-shot HSE06": {"top": {"ionisation_energy": 9.85, "electron_affinity": 4.06}, "bottom": {"ionisation_energy": 9.35, "electron_affinity": 3.56}, "gap": 5.79}}, "change_in_the_crystal's_ionisation_energy_from_the_bare_film_as_the_faces'_mean": {"r²SCAN+rVV10": 2.6, "one-shot HSE06": 2.6, "methods_agree_on_the_sign": "yes"}, "a_triplet's_energy_over_this_state_in_r²SCAN+rVV10": "about 4.8. "}, "r²SCAN+rVV10_structure": {"about": "Coordinations are Hoppe's effective ones, with their weighted bond lengths. An anion's charge is Bader's, with its hydrogens'. A face's anions are those down to 1.2 Å under its outer layer of cations.", "space_group_within_0.05_A": "P1", "its_cut_leaves_two_like_faces": false, "the_crystal": {"coordination": 6.8, "bond_A": 2.139, "bader_charge_e": 2.67, "anions": ["4 O on 3 cations at 2.11 Å, -1.33 e", "4 O on 4 cations at 2.18 Å, -1.34 e"]}, "layers_of_cations_from_the_top": {"coordination": [6.3, 7.0, 6.1, 6.4, 6.4, 6.5, 6.5, 6.2], "bond_A": [2.058, 2.164, 2.105, 2.133, 2.11, 2.133, 2.106, 2.091], "bader_charge_e": [2.77, 2.73, 2.66, 2.69, 2.66, 2.7, 2.68, 2.78]}, "each_face's_anions_and_any_foreign_ones_inside": {"top": ["1 F on 1 cation at 1.90 Å, -0.68 e", "5 F on 2 cations at 2.13 Å, -0.74 e", "2 O on 3 cations at 2.09 Å, -1.30 e"], "bottom": ["1 F on 1 cation at 1.88 Å, -0.66 e", "5 F on 2 cations at 2.16 Å, -0.75 e", "2 O on 4 cations at 2.18 Å, -1.33 e"]}, "cell_A": [[5.248, 0.0, 0.0], [0.018, 7.142, 0.0], [0.0, 0.0, 32.3]], "fractional_positions": {"F": "0.5699 0.6999 0.7832; 0.7807 0.9498 0.7245; 0.2385 0.8987 0.7180; 0.8273 0.5334 0.7144; 0.3120 0.5075 0.7088; 0.2185 0.1979 0.6744; 0.6370 0.6603 0.3319; 0.3170 0.9925 0.2850; 0.2847 0.4895 0.2755; 0.8161 0.0151 0.2747; 0.8008 0.4471 0.2699; 0.4983 0.2106 0.2168", "Hf": "0.5316 0.7269 0.7251; 0.0237 0.4472 0.6609; 0.5432 0.2216 0.6084; 0.0171 0.0003 0.5528; 0.5129 0.7439 0.4931; 0.0121 0.5103 0.4413; 0.5133 0.2475 0.3833; 0.0089 0.0140 0.3293", "O": "0.6339 0.7757 0.6642; 0.7590 0.2203 0.6598; 0.1277 0.7202 0.6499; 0.3101 0.4450 0.6166; 0.7987 0.4804 0.6088; 0.2782 0.0083 0.6072; 0.7764 0.9628 0.6032; 0.1439 0.7303 0.5614; 0.6272 0.6816 0.5506; 0.6996 0.2273 0.5499; 0.1878 0.2585 0.5481; 0.3309 0.9822 0.5066; 0.8382 0.9303 0.4973; 0.2664 0.5161 0.4942; 0.7657 0.4754 0.4906; 0.1355 0.2382 0.4512; 0.6263 0.1738 0.4412; 0.2077 0.7654 0.4390; 0.7042 0.7294 0.4351; 0.3275 0.4891 0.3938; 0.8424 0.4293 0.3869; 0.2565 0.0194 0.3843; 0.7575 0.9751 0.3781; 0.1278 0.7430 0.3393; 0.2196 0.2590 0.3291; 0.7152 0.2410 0.3281", "Zr": "0.9553 0.9596 0.6638; 0.4569 0.7297 0.6085; 0.9531 0.4951 0.5498; 0.4552 0.2563 0.4977; 0.9563 0.9974 0.4384; 0.4517 0.7641 0.3855; 0.9821 0.4901 0.3276; 0.4956 0.2491 0.2745"}}, "notes_on_the_results": {"doubts": ["By formal charges, the crystal's polarisation and any moved ions leave over 11 μC/cm² on each face. So its energy and stress include those of the field and the changed polarisation throughout it, and aren't its faces' own.", "It lies on another cut of the crystal than the one that breaks the fewest bonds, on which it ended higher or left its phase. Its cut leaves part of a rumpled layer on each face, so each of its layers here joins parts of two. Like films may lie on either cut, and a difference between them can be mainly due to that.", "The bare film that its change counts from lies on another cut of the crystal, so that change includes rearranging the film from one cut to the other.", "The bare film that its change counts from is only metastable, 0.35 J/m² over one that has left the phase, in r²SCAN+rVV10.", "No barrier towards the lower film was calculated, so this one may only rest on a shoulder on the way there."]}, "run_times": ["a crystal's r²SCAN+rVV10 relaxation in VASP, with steps from PET-MAD, 5 runs (12 to 24 atoms): 246 to 776 s each on 16 vCPUs (AMD EPYC, Intel Xeon).", "a search of the faces with the learned potential PET-MAD, 8 runs (48 to 54 atoms): 269 to 866 s each on 16 vCPUs (AMD EPYC, Intel Xeon).", "a film's r²SCAN+rVV10 relaxation in VASP, with steps from PET-MAD, 19 runs (48 to 54 atoms): 423 to 2,193 s each on 16 vCPUs (AMD EPYC, Intel Xeon).", "relaxations with the learned potential PET-MAD, 4 runs (48 to 54 atoms): 49 to 83 s each on 8 vCPUs (AMD EPYC, Intel Xeon).", "a film's single points in VASP, in r²SCAN+rVV10, r²SCAN, PBEsol and the LDA, with Bader's charges by critic2, 2 runs (48 to 54 atoms): 595 to 1,330 s each on 16 vCPUs (AMD EPYC, Intel Xeon).", "a film's r²SCAN+rVV10 single point in VASP, as a triplet (54 atoms): 909 s on 16 vCPUs (Intel Xeon).", "a film's one-shot HSE06 single point in VASP, after one in r²SCAN+rVV10, 2 runs (48 to 54 atoms): 780 to 1,093 s each on 16 vCPUs (AMD EPYC).", "a crystal's single points in VASP, in r²SCAN+rVV10, r²SCAN, PBEsol and the LDA, with Bader's charges by critic2 (12 atoms): 135 s on 8 vCPUs (AMD EPYC).", "a crystal's one-shot HSE06 single point in VASP, after one in r²SCAN+rVV10, 3 runs (12 atoms): 174 to 210 s each on 8 vCPUs (AMD EPYC).", "a crystal's single points in VASP, in r²SCAN+rVV10, r²SCAN, PBEsol and the LDA, with Bader's charges by critic2, 2 runs (12 atoms): 169 to 322 s each on 16 vCPUs (AMD EPYC).", "a film's HSE06 single point in VASP, after one in r²SCAN+rVV10 (48 atoms): 4,811 s on 32 vCPUs (AMD EPYC).", "a crystal's HSE06 single point in VASP, after one in r²SCAN+rVV10 (12 atoms): 1,441 s on 32 vCPUs (AMD EPYC).", "a molecule's r²SCAN+rVV10 relaxation in VASP, and its single points in the other functionals, 2 runs (2 to 3 atoms): 457 to 496 s each on 16 vCPUs (AMD EPYC)."]}